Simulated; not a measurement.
{"formula": "Tl2BaNp3O12", "space_group": "C2/m", "property": "electric field gradients and quadrupole couplings", "method": {"name": "r²SCAN+U (U = 1 eV on Np)", "program": "dft", "known_error": "In our tests on 74 crystals, none a known magnet or with a U, 83 quadrupole couplings lay typically 10% from the measured ones, but small ones can be far off, and in four salts with nearly degenerate d orbitals Fe's Mössbauer splittings were mostly 1.6 to 3 times too large."}, "notes": ["The gradients are for atoms at rest. Vzz is the tensor's principal value of largest size. A coupling is the size of eQVzz/h, for the isotope's tabulated quadrupole moment Q (Stone, IAEA, INDC(NDS)-0833, 2021). A site's number counts its element's sites in the structure's order.", "Spin–orbit coupling is left out, which can move the gradients at and beside Tl and Np. In our tests it moved some heavy elements' by next to nothing, and Bi's in Bi₂Se₃ by over half.", "We haven't compared a gradient at Tl with measurement, so the known error doesn't cover it.", "The gradients are those of the magnetic state, whose order, uneven filling of the orbitals or slight distortion can give a site a gradient or an asymmetry that the structure's symmetry forbids. Where it makes a site's atoms differ, the largest is given. An NQR line leaves out the hyperfine field of that order, which would split it.", "The remaining notes are on the crystal's structure and ground state.", "The ground state's moments on neptunium are the spins alone, without the orbital moments that spin–orbit coupling brings. The real moments on neptunium, and their order, may be quite different, or they may vanish.", "With spin–orbit coupling a gap in r²SCAN+U is usually too narrow, so it needn't be nearer the real one than the gap without.", "r²SCAN+U can choose the wrong magnetic order, or give one to a crystal that really has none.", "With a U, an order of the f orbitals can distort a crystal far more than it really does."], "caution": "Some of these results are doubtful; see the notes after them.", "structure": {"cell": {"a": 12.302, "b": 8.078, "c": 7.336, "beta": 118.43}, "sites": [["Tl", "4i", 0.3777, 0, 0.5984], ["Ba", "2a", 0, 0, 0], ["Np", "2c", 0, 0, 0.5], ["Np", "4e", 0.25, 0.25, 0], ["O", "4i", 0.1324, 0, 0.4473], ["O", "4i", 0.2609, 0, 0.1044], ["O", "8j", 0.0831, 0.1864, 0.746], ["O", "8j", 0.1624, 0.2945, 0.1388]], "relaxed_in": "r²SCAN+U (U = 1 eV on Np)", "starting_structure": "a calculated one from the Alexandria database"}, "values": {"sites": {"Tl": {"Vzz_1e21_V_per_m2": -8.75, "asymmetry": 0.48}, "Ba": {"Vzz_1e21_V_per_m2": 3.78, "asymmetry": 0.9, "isotope": "137Ba", "quadrupole_coupling_size_MHz": 21.6, "highest_NQR_line_MHz": 12.2}, "Np1": {"Vzz_1e21_V_per_m2": null}, "Np2": {"Vzz_1e21_V_per_m2": null}, "O1": {"Vzz_1e21_V_per_m2": 4.13, "asymmetry": 0.15, "Vzz_axis": "towards a neighbouring Np", "isotope": "17O", "quadrupole_coupling_size_MHz": 2.56, "highest_NQR_line_MHz": 0.764}, "O2": {"Vzz_1e21_V_per_m2": 3.56, "asymmetry": 0.78, "Vzz_axis": "along b", "isotope": "17O", "quadrupole_coupling_size_MHz": 2.2, "highest_NQR_line_MHz": 0.604}, "O3": {"Vzz_1e21_V_per_m2": -3.6, "asymmetry": 1.0, "isotope": "17O", "quadrupole_coupling_size_MHz": 2.23, "highest_NQR_line_MHz": 0.59}, "O4": {"Vzz_1e21_V_per_m2": 4.63, "asymmetry": 0.15, "Vzz_axis": "towards a neighbouring Np", "isotope": "17O", "quadrupole_coupling_size_MHz": 2.87, "highest_NQR_line_MHz": 0.857}}}, "ground_state": {"method": "r²SCAN+U", "program": "dft", "energy_above_hull_meV_per_atom": 102, "magnetic_order": "ferromagnetic", "kind_of_order_is_decided_in_this_method": false}, "notes_on_the_results": {"notes": ["In 10²¹ V/m², Vzz comes out as +71.1 (asymmetry 0.38) at Np1 and +96.4 (asymmetry 0.24) at Np2. That isn't given as a value, since the f shell may be partly filled, and this calculation can't be relied on for which of its orbitals are filled.", "By Löwdin's projections, O1's p orbital along the axis of Vzz holds 1.44 electrons, and the two across it 1.58 each on average; O3's p orbital along the axis of Vzz holds 1.65 electrons, and the two across it 1.54 each on average; O4's p orbital along the axis of Vzz holds 1.43 electrons, and the two across it 1.56 each on average. These counts move charge from anions to cations, so they compare only between sites with like neighbours, and to about 0.03 electron. In our tests an imbalance of under 0.2 electron followed the gradient poorly.", "Where the asymmetry is near 1, Vzz's sign and axis say little.", "The remaining notes are on the crystal's structure and ground state.", "The crystal's relaxation began in space group R-3m with 18 atoms in the primitive cell, and didn't keep that symmetry.", "The magnetic order is undecided, since the lowest states are too close to rank with confidence. The spins lie 7.3 Å or more apart and hardly couple, so they would be paramagnetic at all but the lowest temperatures.", "The electrons with a U may settle in several states, and this is the lowest that a search found in this cell."]}, "run_times": {"this_property": ["r²SCAN+U single point with electric field gradients (18 atoms, 144 k-points, spin-polarised): 72 s on 16 vCPUs (Intel Xeon).", "r²SCAN+U single point (18 atoms, 144 k-points, spin-polarised): 64 s on 16 vCPUs (Intel Xeon).", "Together these used 36 vCPU-minutes."]}}